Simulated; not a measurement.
{"formula": "Mo2Rh3Pt3", "space_group": "P-6m2", "property": "Bader charges", "method": {"name": "r²SCAN, with Bader's analysis of the density", "program": "our DFT code", "known_error": "In our tests on over 100 crystals, our DFT code's and VASP's mean charges of an element differed by 0.01 e in the median, and by about 0.3 e at most, in perchlorates, where our DFT code's match a calculation with all the electrons."}, "notes": ["A Bader charge is not an oxidation state: in a salt it's usually smaller, and in an alloy it also counts how the atoms share the space.", "Our own script averages the atoms' charges, and gives any maximum of the density on a bond between two like atoms of a non-metal or metalloid to those atoms.", "Electrons between the atoms, as in an electride, count as an atom's unless the density has a maximum there.", "The values leave out spin–orbit coupling."], "values": {"mean_charges_e": {"Mo": 1.14, "Rh": -0.23, "Pt": -0.53}, "mean_basin_volumes_Å3": {"Mo": 12.4, "Rh": 14.5, "Pt": 16.2}}, "structure": {"cell": {"a": 5.512, "c": 4.448}, "sites": [["Mo", "1a", 0, 0, 0], ["Mo", "1d", "1/3", "2/3", 0.5], ["Rh", "3j", 0.4966, 0.5034, 0], ["Pt", "3k", 0.8346, 0.1654, 0.5]], "relaxed_in": "r²SCAN", "starting_structure": "a calculated one from the Open Quantum Materials Database"}, "ground_state": {"method": "r²SCAN", "program": "our DFT code", "energy_above_hull_meV_per_atom": 61, "magnetic_order": "none"}, "run_times": {"this_property": ["Our DFT code, r²SCAN single point with Bader charges (8 atoms, 891 k-points): 52 s on 4 vCPUs (Intel Xeon)."]}}